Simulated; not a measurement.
{"property": "capture of carriers at a defect's level", "host": "diamond", "formula": "C", "space_group": "Fd-3m", "defect": "Fe on a site of C", "symbol": "Fe_C", "level": "(0/-1)", "series": ["Capture at the levels of Fe_C in diamond", "Capture at the (0/-1) level of Fe_C in diamond, alone and with a neighbouring defect", "Capture at the (0/-1) level of defects on a site of C in diamond", "Capture at the (0/-1) level of Fe on a group-IV site, in several hosts"], "method": "Every value is calculated by DFT, and not measured, in our plane-wave PAW DFT code. Each is under its method's name: the screened hybrid HSE06; DD-r²SCAN, which is r²SCAN with a share of 1/ε∞ = 0.173 of unscreened exact exchange; the middle-range hybrid HISS; or plain r²SCAN, whose gap is too narrow. The cell has 216 sites, on r²SCAN's lattice, with a shifted 2×2×2 k-mesh and smooth cutoffs centred on 390 eV (HSE06 and HISS) and 510 eV (DD-r²SCAN and r²SCAN). Each charge's start came from a search of many sites, shapes and spins in r²SCAN and HSE06. HSE06 relaxed those starts. To find two states that a downhill path joins, one charge's structure is then given the other charge and relaxed. Each method relaxed both states at those spins, and followed each along the line through the minima, with closed shells kept unpolarised. Lower electronic states were searched for at both minima's structures, and not at the other points. The points take a looser SCF tolerance than the default, which moved a test's energy by under 0.2 meV. Where the carrier leaves its orbital on the defect, the difference of the two curves is extended as a straight line. Levels have Kumagai and Oba's correction (Phys. Rev. B 89, 195205), and count from that method's own band edges. Cross-sections follow Alkauskas, Yan and Van de Walle (Phys. Rev. B 90, 075202), on each method's anharmonic curves. All take HSE06's electron–phonon coupling with the bands within 26 meV of the edge, uncorrected for the cell's charge, and a point charge's Sommerfeld factor at HSE06's harmonic mean mass. That analysis is by our own code. There is no spin–orbit coupling, dispersion term, vibrational entropy or narrowing of the gap by vibrations.", "lab_check": {"result": "This kind missed most of the marks that were set before it was compared with measurements. Only its levels passed. The figures are HSE06's, mostly for Si, Ge and GaN, and no gate oxide or silicon nitride was checked.", "levels": "Passed in HSE06 and DD-r²SCAN, and missed in the other two. 55 of 57 were found, and missed by 0.13 eV on average (10% of the gap), and by up to 0.67. DD-r²SCAN's missed by 0.13, HISS's by 0.18 and r²SCAN's by 0.28. Differences within a host missed by 0.14 eV, which is 90% of their mean size, though those over 0.2 eV had the right sign in 93% of pairs. The only three in oxides (Ga₂O₃ and ZnO) were all about 0.4 eV too shallow (34 to 71% of their depth). HSE06's gaps of GaN and AlN are 8% too narrow, and the other hybrids' 5 to 16% too wide. Oxides' gaps may be further off.", "relaxation_energies": "Missed. 20 were too large by 0.17 eV on average (53% of the measured mean), as an offset and not a factor, and the other hybrids' were larger still. In GaN about 0.07 eV of that comes from how the measured ones are defined. Changes within a host were good to 28%, and those over 0.1 eV had the right sign in 96% of pairs. Ten phonon energies were 37% too low, largely as they leave out the ions beyond the cell.", "light": "Missed. All 16 energies were too low, by 0.45 eV on average (17%; DD-r²SCAN's missed by 12% and HISS's by 11%) and by up to 1.3 in ZnO, though changes over 0.2 eV within a host all had the right sign. Ten widths in GaN were within 11% on average, but their order was unreliable.", "cross_sections": "Missed badly. 30 of 44 got a value. The 16 that release under three times their relaxation energy were off by a median factor of 10, and by up to 10⁵. The other 14 were off by a median factor of about 6,000, and by up to 10¹⁰ or more, nearly all too low, as were all 7 at attractive centres.", "barriers": "Missed. The cross-sections' own had a value for only 11, which missed by 0.02 eV on average, or as much as their size. Of the 16 classical barriers on the curves, 8 were under 0.1 eV, and the rest were 0.12 to 2.3 eV. So a high barrier or a small cross-section here doesn't show that the real capture is slow."}, "known_error": "A random sample, of 69 levels of 25 defects, was repeated in HSE06 in a cell about twice as large, at one k-point. In gaps over 2 eV the levels moved by 0.3% of the gap on average, the relaxation energies by 1.5% of their mean and the barriers by 5% of theirs. In narrower gaps those were 1.3%, 7% and 27%, the last mostly in a few cases. Cross-sections typically moved under twofold, but at worst by over 10⁵ (in Ge). By the later, fuller set of those repeats, about one in nine distances between the minima, and one in seven Huang–Rhys factors, moved by 10% or more. Searching 26 crossings in all coordinates changed their barriers by about 20% of their mean, and lowered 5 by over 0.1 eV. In a small cell, VASP's HSE06 repeated 172 sums of the two relaxation energies to 0.3% of their mean in the wider gaps, and to 0.5% in the narrower. In one more it ended in another electronic state, and was 55% higher. A barrier that rests on an extended curve is rough. Searching 47 defects again, with three times the random moves, found a state that was over 0.1 eV lower at 5 of their 154 stable charges (3%), all in oxides.", "definitions": "Q is the mass-weighted distance along the straight line from the higher charge's minimum (x = 0) to the lower's (x = 1). A charge's relaxation energy is its energy at the other's structure above its own minimum. Its phonon energy is from the cell's curvature along Q about that minimum, and its Huang–Rhys factor counts the phonons in its relaxation. A barrier on the curves is the least classical energy at which the two states meet, with the carrier at its band's edge. Tunnelling or a crossing off the line can make a real activation energy far lower, and a repulsive centre's field adds to it. Marcus's is (released − λ)²/4λ, for the mean relaxation energy λ, where the two are within twofold. A capture is inverted if it releases more than the final charge's relaxation energy. Light's energies are vertical ones, between the level and that band's edge. They're given where they lie in the gap and both charges keep the carrier on the defect, and don't show that it glows. A width is at half height, for a Gaussian. It takes one vibration along the line for all those in the cell, and so is narrower than they would give wherever soft and stiff ones both take part. A cross-section is for direct capture by many phonons alone, into one final structure, and is the coefficient over √(3kT/m), with the density-of-states mass. It leaves out capture through excited or hydrogen-like states, other vibrations, Auger capture and light, so a real one can be far larger. The carrier is taken to be in its band, though many oxides trap holes by themselves. A host's atom between the sites, with an empty site beside it, has sometimes just swung aside by about 1 Å, with its bonds whole. A small v is a vacancy.", "notes_with_values_in_HSE06_unless_they_name_another_method": ["Some of these results are doubtful; see the notes after them."], "band_gap_eV": {"HSE06": 5.29, "DD-r²SCAN": 5.59, "HISS": 6.02, "r²SCAN": 4.36}, "level_above_valence_band_eV": {"HSE06": 3.96, "DD-r²SCAN": 4.08, "HISS": 4.21, "r²SCAN": 3.6}, "distance_between_the_minima_u½Å": {"HSE06": 0.86, "DD-r²SCAN": 0.84, "HISS": 0.95, "r²SCAN": 0.84}, "longest_move_of_an_atom_Å": {"HSE06": 0.11, "DD-r²SCAN": 0.11, "HISS": 0.1, "r²SCAN": 0.1}, "states": [{"charge": 0, "net_spin_μB": 0, "structure_in_HSE06": "One Fe lies on a 4-fold site of C, with 4 C at 1.73 Å.", "relaxation_energy_eV": {"HSE06": 0.24, "DD-r²SCAN": 0.24, "HISS": 0.31, "r²SCAN": 0.21}, "phonon_energy_meV": {"HSE06": 52, "DD-r²SCAN": 54, "HISS": 52, "r²SCAN": 51}, "Huang_Rhys_factor": {"HSE06": 4.5, "DD-r²SCAN": 4.5, "HISS": 5.8, "r²SCAN": 4.2}}, {"charge": -1, "net_spin_μB": 1, "structure_in_HSE06": "One Fe lies on a 4-fold site of C, with 4 C at 1.75 Å.", "relaxation_energy_eV": {"HSE06": 0.25, "DD-r²SCAN": 0.26, "HISS": 0.28, "r²SCAN": 0.22}, "phonon_energy_meV": {"HSE06": 54, "DD-r²SCAN": 55, "HISS": 52, "r²SCAN": 51}, "Huang_Rhys_factor": {"HSE06": 4.6, "DD-r²SCAN": 4.6, "HISS": 5.4, "r²SCAN": 4.3}}], "electron_capture": {"reaction": "Fe_C(0) + e⁻ → Fe_C(-1)", "centre": "neutral", "energy_released_eV": {"HSE06": 1.33, "DD-r²SCAN": 1.5, "HISS": 1.81, "r²SCAN": 0.76}, "barrier_rests_on_an_extended_curve_in": "HSE06, DD-r²SCAN, HISS and r²SCAN", "Marcus's_barrier_eV": {"HSE06": 1.23, "DD-r²SCAN": 1.58, "HISS": 1.96, "r²SCAN": 0.33}, "emitted_light_eV": {"HSE06": 1.09, "DD-r²SCAN": 1.25, "HISS": 1.53, "r²SCAN": 0.54}, "its_width_at_0_K_eV": {"DD-r²SCAN": 0.28, "HISS": 0.27, "r²SCAN": 0.24}, "absorbed_light_that_frees_the_carrier_eV": {"HSE06": 1.57, "DD-r²SCAN": 1.74, "HISS": 2.12, "r²SCAN": 0.97}, "doubts_on_the_cross_section": "In HSE06 the capture releases over three times its relaxation energy, where one vibration gives far too little, and other routes usually take over.", "direct_multiphonon_cross_section_at_300_K_cm²": {"HSE06": 4.9e-23, "DD-r²SCAN": 1.1e-24, "HISS": "under 1e-24", "r²SCAN": 6.7e-18}, "in_HSE06": {"coupling_eV_per_u½Å": 0.037, "coupling_taken_at": "Fe_C(-1)", "Sommerfeld_factor_at_300_K": 1.0, "coefficient_at_300_K_cm³_per_s": 8.2e-16, "cross_section_cm²": {"150 K": 1e-23, "450 K": 4e-22}, "its_activation_energy_near_300_K_eV": 0.11}}, "hole_capture": {"reaction": "Fe_C(-1) + h⁺ → Fe_C(0)", "centre": "attractive", "energy_released_eV": {"HSE06": 3.96, "DD-r²SCAN": 4.08, "HISS": 4.21, "r²SCAN": 3.6}, "barrier_on_the_curves_eV": {"HSE06": "over 2.5", "DD-r²SCAN": "over 2.5", "HISS": "over 2.5", "r²SCAN": "over 2.5"}, "Marcus's_barrier_eV": {"HSE06": "over 2.5", "DD-r²SCAN": "over 2.5", "HISS": "over 2.5", "r²SCAN": "over 2.5"}, "emitted_light_eV": {"HSE06": 3.72, "DD-r²SCAN": 3.84, "HISS": 3.9, "r²SCAN": 3.39}, "its_width_at_0_K_eV": {"HSE06": 0.25, "DD-r²SCAN": 0.26, "HISS": 0.31, "r²SCAN": 0.24}, "absorbed_light_that_frees_the_carrier_eV": {"HSE06": 4.21, "DD-r²SCAN": 4.34, "HISS": 4.49, "r²SCAN": 3.82}, "doubts_on_the_cross_section": "In HSE06 the capture releases over three times its relaxation energy, where one vibration gives far too little, and other routes usually take over. An attractive centre often captures much faster through its hydrogen-like states.", "direct_multiphonon_cross_section_at_300_K_cm²": {"HSE06": "under 1e-24", "DD-r²SCAN": "under 1e-24", "HISS": "under 1e-24", "r²SCAN": "under 1e-24"}, "in_HSE06": {"coupling_eV_per_u½Å": 0.023, "coupling_taken_at": "Fe_C(-1)", "Sommerfeld_factor_at_300_K": 16.0}}, "agreement_between_methods": {"the_level_lies": {"in the gap's upper half": "HSE06, DD-r²SCAN, HISS and r²SCAN"}, "the_lower_barrier_on_the_curves_is": {"the electron's": "HSE06, DD-r²SCAN, HISS and r²SCAN"}, "the_electron's_capture_is": {"inverted": "HSE06, DD-r²SCAN, HISS and r²SCAN"}, "the_hole's_capture_is": {"inverted": "HSE06, DD-r²SCAN, HISS and r²SCAN"}, "range_of_λ_among_the_hybrids_as_percent_of_its_mean": 20}, "atoms_in_HSE06": {"orbital_that_takes_the_carrier": "By Löwdin's projections at x = 0.5 and one k-point, which can make like atoms differ, it has 46% on Fe1 (mostly d) and 25% on C1 (mostly p), and 2% on the half of the atoms that is furthest from the defect.", "bonds_and_near_distances_that_change_most_Å_from_0_to_-1": ["C7–C1 1.512 → 1.489", "C5–C3 1.512 → 1.490", "C8–C1 1.512 → 1.494", "C9–C4 1.512 → 1.494", "C1–Fe1 1.732 → 1.750", "C6–C1 1.512 → 1.495"], "columns": "atom | place at x = 0, in Å from the defect's middle | move to x = 1, in Å | moments at x = 0 and 1, in μB", "nearest_atoms": ["Fe1 | 0.00 0.00 0.00 | 0.05 -0.05 -0.06 | 0.00 0.66", "C1 | 1.00 -1.00 -1.00 | 0.06 -0.07 -0.06 | 0.00 0.09", "C2 | -1.00 -1.00 1.00 | 0.00 0.04 0.00 | 0.00 0.01", "C3 | -1.00 1.00 -1.00 | -0.01 0.01 0.04 | 0.00 0.01", "C4 | 1.00 1.00 1.00 | -0.04 0.00 0.00 | 0.00 0.01", "C5 | -1.81 1.81 -0.01 | -0.01 0.01 0.00 | 0.00 0.02", "C6 | 1.81 -0.01 -1.81 | 0.01 -0.01 -0.01 | 0.00 0.01", "C7 | 1.81 -1.81 -0.01 | 0.01 -0.01 -0.01 | 0.00 0.01", "C8 | 0.01 -1.81 -1.81 | 0.01 -0.01 -0.01 | 0.00 0.01", "C9 | 0.01 1.81 1.81 | 0.00 0.01 0.01 | 0.00 0.02"]}, "curves_in_HSE06": {"columns": "x | Q in u½Å | the cell's energy in eV above its own minimum, of Fe_C(0) | of Fe_C(-1). Brackets mark a point that the curve leaves out, as one charge's electrons are changing their state there or before it, and a dash one that wasn't obtained.", "points": ["-3.29 | -2.82 | 2.573 | –", "-2.39 | -2.05 | 1.392 | –", "-1.57 | -1.34 | 0.601 | –", "-0.77 | -0.66 | 0.142 | (0.277)", "0.00 | 0.00 | 0.000 | (0.249)", "0.25 | 0.21 | 0.015 | 0.142", "0.50 | 0.43 | 0.060 | 0.063", "0.75 | 0.64 | 0.133 | 0.016", "1.00 | 0.86 | 0.236 | 0.000", "1.74 | 1.49 | 0.705 | 0.141", "2.53 | 2.17 | 1.461 | 0.601", "3.33 | 2.85 | 2.505 | 1.401", "4.17 | 3.57 | 3.905 | 2.601"]}, "host_crystal": {"primitive_cell_Å": ["0.0000 1.7799 -1.7799", "-1.7799 -1.7799 0.0000", "0.0000 1.7799 1.7799"], "supercell_matrix": [[-3, 0, 3], [-3, 0, -3], [-3, -6, -3]], "nearest_image_Å": 10.7, "means_over_directions_in_r²SCAN": {"optical_permittivity": 5.78, "static_permittivity": 5.78}, "masses_of_one_band_and_valley_in_HSE06": {"electron": {"density_of_states": 0.48, "harmonic_mean": 0.37}, "hole": {"density_of_states": 0.61, "harmonic_mean": 0.33}}}, "notes_on_the_results": {"notes_with_values_in_HSE06_unless_they_name_another_method": ["In HSE06 the carrier changes its orbital on the defect between the minima. The curves keep to one orbital, so barriers beyond that change are less sure."]}, "run_times": ["HSE06 relaxation and search for lower electronic states in our DFT code (216 atoms): 45 s on one H100.", "HSE06 relaxation and search for lower electronic states in our DFT code, 2 runs (216 atoms): 34 to 38 s each on one H200.", "HSE06 in our DFT code: both charges' relaxations, the points of both curves, and the searches for lower electronic states (216 atoms): 297 s on one H200.", "HSE06 relaxation of the perfect supercell, and band edges in the primitive cell, in our DFT code (216 atoms): 9 s on one H200.", "HSE06 electron–phonon couplings with the band edges in our DFT code (216 atoms): 95 s on one H200.", "DD-r²SCAN in our DFT code: both charges' relaxations, the points of both curves, and the searches for lower electronic states (216 atoms): 420 s on one H200.", "DD-r²SCAN relaxation of the perfect supercell, and band edges in the primitive cell, in our DFT code (216 atoms): 16 s on one H200.", "HISS in our DFT code: both charges' relaxations, the points of both curves, and the searches for lower electronic states (216 atoms): 318 s on one H200.", "HISS relaxation of the perfect supercell, and band edges in the primitive cell, in our DFT code (216 atoms): 27 s on one H200.", "r²SCAN in our DFT code: both charges' relaxations, the points of both curves, and the searches for lower electronic states (216 atoms): 1,324 s on 32 vCPUs (Intel Xeon).", "r²SCAN relaxation of the perfect supercell, and band edges in the primitive cell, in our DFT code (216 atoms): 22 s on 32 vCPUs (AMD EPYC)."]}